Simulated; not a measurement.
{"formula": "Bi3O4Cl", "space_group": "C2/c", "property": "the gap's shift by zero-point motion and by warming, and its slope", "method": {"name": "the gap with temperature, starting from the crystal as relaxed in r²SCAN", "program": "VASP 6.6.1; our DFT code; the learned potential PET-OMAD; the learned potential PET-MAD", "settings": {"functional": "r2SCAN"}, "run_in": "r²SCAN", "in_general": "Second-order perturbation theory (Allen, Heine and Cardona, non-adiabatic) shifts the ground state's band edges by PBEsol's or r²SCAN's harmonic phonons, corrected for long polar waves. Thermal expansion comes from a learned potential, which relaxes the crystal itself, and its effect from the ground state's method. Anharmonicity, spin–orbit coupling and excitons are omitted. PBE's zero-point shifts mostly lie within 25% of measured ones (Miglio and others, 2020), and slopes are usually too gentle. A run that names no functional takes r²SCAN where the tool allows that for the crystal, and otherwise PBEsol. In our tests on 15 crystals, r²SCAN's zero-point shifts were 40% over measured ones at the median. PBEsol's shifts are ABINIT's or Quantum ESPRESSO 7.5's, with our own pseudopotentials. r²SCAN's are VASP's, from displaced supercells. Our scripts join the sums and work out α, the expansion, supercells' force constants and, outside ABINIT, the longest waves."}, "caution": "Some of these results are doubtful; see the notes after them.", "values": {"zero-point_shift_of_the_gap_with_r²SCAN's_phonons_in_meV": null, "shift_of_the_gap_at_300_K_from_the_static_crystal's_with_r²SCAN's_phonons_in_meV": null, "change_of_the_gap_with_temperature_near_300_K_with_r²SCAN's_phonons_in_meV/K": null, "change_of_the_gap_with_temperature_near_300_K_at_a_fixed_lattice_with_r²SCAN's_phonons_in_meV/K": -0.777, "zero-point_shift_of_the_gap_at_a_fixed_lattice_with_r²SCAN's_phonons_in_meV": -354, "shift_of_the_gap_at_300_K_at_a_fixed_lattice_with_r²SCAN's_phonons_in_meV": -507, "band_gap_at_300_K_with_r²SCAN's_phonons_in_eV": null, "Fröhlich_coupling_α_of_the_more_strongly_coupled_carrier_with_r²SCAN's_phonons": 8.5}, "structure": {"cell": {"a": 19.452, "b": 5.692, "c": 5.73, "beta": 105.69}, "sites": [["Bi", "4e", 0, 0.704, 0.25], ["Bi", "8f", 0.1455, 0.2051, 0.4365], ["O", "8f", 0.0648, 0.4312, 0.4829], ["O", "8f", 0.0927, 0.039, 0.1082], ["Cl", "4c", 0.25, 0.25, 0]], "relaxed_in": "r²SCAN", "starting_structure": "a measured one from the Crystallography Open Database"}, "notes_on_the_results": {"notes": ["The gap with temperature, by the non-adiabatic theory of Allen, Heine and Cardona in VASP, with r²SCAN's electrons and harmonic phonons in the ground state's own cell. Relaxed again in this calculation, the atoms move by up to 0.01 Å. Between the ground state's band edges this calculation has a gap of 2.96 eV.", "At a fixed lattice, zero-point motion moves the valence edge (at the zone-boundary point k = (0.5, 0.5, 0)) by +244 meV and the conduction edge (at the zone-boundary point k = (1, 0, 0)) by −110, and so the gap by −354. At 300 K these are +334, −174 and −507 meV.", "For comparison, the long-range field of polar phonons alone would bind a hole by 305 meV (α = 8.5, with ⟨√m⟩² = 6.5 electron masses), and an electron by 73 meV (α = 2, with ⟨√m⟩² = 0.37 electron masses). That is Fröhlich's αħω, with ε∞ = 5.0, ε₀ = 24.0 and a mean polar phonon of 37 meV. The Born charges and ε∞ are by perturbation theory in our DFT code, with r²SCAN.", "The phonons' mean energy is 30 meV. The atoms' root mean square displacements along one axis at 0 and 300 K are, in pm: O 6.4 and 12.5; Cl 7.2 and 16.6; Bi 3.3 and 9.8.", "The crystal distorts, or has imaginary modes at rest or under a slight strain, in the learned potential PET-OMAD, which relaxes the structure in place of DFT. The thermal expansion is left out, since in the learned potential PET-MAD, which relaxes the structure in place of DFT, the crystal's phonons, averaged over its pulls and pushes, have an imaginary mode of 24i cm⁻¹. It may be unstable, or turn so under a slight strain, but a potential can also invent such a mode.", "Without the expansion there are no totals. At a fixed lattice, the gap changes by −0.777 meV/K near 300 K.", "The phonons were calculated in one supercell, of 96 atoms and with one wave vector for its electrons, and interpolated to a mesh of 16×16×14, with a correction for longer polar waves. Halving that mesh moves the shifts at 0 and 300 K by 20 and 17 meV, and the slope by 0.03 meV/K. A hole couples so strongly that it may well trap itself, which this theory leaves out. The sum's broadening, of 20 meV, makes the polar phonons' part of the slope a tenth or two too steep. Spin–orbit coupling is left out, which with Bi can change an edge and its shift."]}, "run_times": {"this_calculation": ["Our DFT code, r²SCAN single point (16 atoms, 36 k-points): 12 s on 4 vCPUs (Intel Xeon).", "Our DFT code, r²SCAN DFPT permittivity and Born charges with their ground state (16 atoms, 36 k-points, further k-points of its own for the field's response): 21 s on 16 vCPUs (AMD EPYC).", "The learned potential PET-OMAD, relaxation, and quasi-harmonic phonons in supercells (16-atom unit cell): 83 s on 16 vCPUs (AMD EPYC).", "The learned potential PET-MAD, relaxation, and quasi-harmonic phonons in supercells (16-atom unit cell): 1.8 min on 16 vCPUs (AMD EPYC).", "Our DFT code, r²SCAN single point with band energies, 3 runs (16 atoms, 36 k-points): from 10 s (bands at 1 k-point) to 11 s (bands at 5 k-points) on 4 vCPUs (AMD EPYC), summing to 31 s."]}}